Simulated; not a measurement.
{"formula": "Pa6C5H", "space_group": "C2/m", "property": "optical response and colour of a metal", "method": {"name": "r²SCAN", "program": "dft", "known_error": "In our tests on 21 metals, its reflectance near 633 nm missed the measured one by 4 percentage points in the median, but by 19 to 28 in copper, TiN and AuAl₂, and in an earlier test by 38 in VN."}, "notes": ["The spectrum is that of independent particles, without local fields or spin–orbit coupling. The free electrons' damping isn't calculated, but taken as 0.1 eV. The transitions between bands are smeared by 0.1 eV, and their lifetimes, which would smooth peaks and dips, are left out.", "A reflectance is a flat surface's at normal incidence, and the colour is that of its mirror reflection in daylight. They and ε are means over polarisations. The film is free-standing and has that mean ε, and the sunlight is AM1.5G. The sphere is far smaller than the wavelength, and a value for a range is a mean over photon energy.", "Correlation, which makes the electrons of a narrow f band heavier, is left out, so the real plasma energies are probably lower. r²SCAN misplaces the f levels of Pa, so the transitions from or to them are unreliable.", "The lowest plasmon is taken as the first energy at which ε₁ rises through zero with an ε₂ under 2, or under 5 if that zero is sharp. The strongest peak of energy loss can lie far higher. Over 8 eV ε₁ often grazes zero, so the plasmon can be many eV wide, and another zero could have counted. Its energy hasn't been tested against measurement.", "The remaining notes are on the crystal's structure and ground state.", "Few compounds of Pa have been made, so a missing competing phase is likelier than usual.", "DFT can miss strong correlation in the 5f bands of protactinium, so the real states at the Fermi level may be quite different."], "values": {"unscreened_plasma_energy_of_free_electrons_eV": 4.39, "least_unscreened_plasma_energy_over_polarisations_eV": 4.24, "polarisation_of_plasmon_and_onset": "none, as they are those of the mean ε", "lowest_plasmon_eV": 16.76, "interband_onset_eV": null, "reflectance_percent": {"450 nm": 46, "550 nm": 50, "633 nm": 49, "650 nm": 48}, "permittivity_at_633_nm": {"ε1": 4.9, "ε2": 18}, "interband_ε2": {"0.5 eV": 22, "0.75 eV": 9.6, "1 eV": 19, "1.25 eV": 20, "1.5 eV": 23, "2 eV": 18, "3 eV": 14, "5 eV": 12}, "colour_CIELAB": {"L*": 76, "a*": -1, "b*": 3, "C*": 3}, "sunlight_absorbed_by_an_opaque_piece_percent": 47, "daylight_through_a_10_nm_film_percent": 25, "width_of_hyperbolic_range_eV": 0.0, "absorption_of_a_small_sphere_in_water_um2_per_um3": {"400 to 700 nm": 14, "700 to 1350 nm": 5.9}, "mean_interband_ε2_from_800_to_2500_nm": 17}, "structure": {"cell": {"a": 6.167, "b": 10.684, "c": 6.156, "beta": 109.53}, "sites": [["Pa", "4i", 0.2477, 0, 0.7539], ["Pa", "8j", 0.2492, 0.1679, 0.2503], ["C", "2a", 0, 0, 0], ["C", "4g", 0, 0.3267, 0], ["C", "4h", 0, 0.1652, 0.5], ["H", "2d", 0, 0.5, 0.5]], "relaxed_in": "r²SCAN", "starting_structure": "a calculated one from the Alexandria database"}, "ground_state": {"method": "r²SCAN", "program": "dft", "energy_above_hull_meV_per_atom": 0, "magnetic_order": "none"}, "notes_on_the_results": {"notes": ["The free electrons' plasma energy is 4.39 eV (4.5 perpendicular to the ab plane, 4.4 along b and 4.2 along a). The mean ε₁ first rises through zero at 0.90 eV, but with an ε₂ of 16 that is too damped to count as a plasmon. The lowest zero that is sharp, or has little loss, is the plasmon at 16.76 eV.", "Up to 8 eV, the mean ε₂ of the transitions between bands has a local peak of 24 at 1.6 eV. It is already over 1 at 0.3 eV, the lowest energy that is looked at, so no onset is given. A clear window, in which it stays under 1 just above the plasmon, is looked for only where the plasmon lies under 5 eV.", "At 633 nm, depending on the polarisation, the reflectance runs from 46 to 52%, a contrast of 5 points by the unrounded values.", "The absorption of a small sphere of it in water has no strong, clear peak between 0.5 and 5 eV, but rises to 44 μm² per μm³ by 5 eV. The sphere's plasmon needs ε₁ near −3.5 and a small ε₂.", "From 6.89 eV to 7.35 eV, ε₁ is negative for one polarisation and positive for another, and that is the widest of several such stretches. But to count as hyperbolic it has to be larger in size than ε₂ in both, and no such range is 0.05 eV wide. Within that stretch it comes nearest at 7.22 eV, where ε is −0.38 + 5.1i at 21° from c and 0.40 + 5.1i at 40° from a."]}, "run_times": {"this_property": ["r²SCAN single point with independent-particle optics (12 atoms, 288 k-points, 181 bands, k·p interpolation between the k-points): 88 s on 16 vCPUs (Intel Xeon)."]}}